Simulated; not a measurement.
{"formula": "GeS2", "space_group": "Fdd2", "property": "relaxed structure and ground state", "method": {"name": "PBEsol", "program": "dft", "in_general": "The crystal is relaxed with density functional theory in a plane-wave PAW code, using PBEsol, a GGA functional, with spin. DFT starts from a learned potential's guess (PET-MAD or PET-OMat) where that lies near the starting structure, and from the starting structure too where the guess goes far. A few collinear magnetic orders are tried wherever a moment survives, and the relaxation keeps the starting symmetry unless such an order lowers it. All this is at 0 K, for perfectly ordered crystals, without zero-point energy, spin–orbit coupling, a Hubbard U or long-range dispersion forces."}, "structure": {"cell": {"a": 11.512, "b": 22.52, "c": 7.301}, "sites": [["Ge", "8a", 0, 0, 0], ["Ge", "16b", 0.1219, 0.1121, 0.254], ["S", "16b", 0.0455, 0.4258, 0.309], ["S", "16b", 0.0675, 0.372, 0.7928], ["S", "16b", 0.0878, 0.271, 0.4053]], "relaxed_in": "PBEsol", "starting_structure": "a calculated one from the Materials Project", "before_relaxation": {"space_group": "Fdd2", "cell": {"a": 11.668, "b": 22.674, "c": 7.262}, "sites": [["Ge", "8a", 0, 0, 0], ["Ge", "16b", 0.1211, 0.1128, 0.2565], ["S", "16b", 0.0483, 0.4265, 0.3112], ["S", "16b", 0.0655, 0.3714, 0.795], ["S", "16b", 0.0912, 0.2724, 0.4061]]}}, "values": {"volume_Å3_per_atom": 26.29, "density_g_per_cm3": 2.88, "formation_energy_eV_per_atom": -0.333, "band_gap_eV": 2.3, "least_direct_gap_eV": 2.39, "magnetic_order": "none"}, "notes_on_the_results": {"notes": ["Relaxed GeS₂: space group Fdd2, 18 atoms in the primitive cell, 26.29 Å³ per atom, 2.88 g/cm³", "Neighbours: Ge1 has 4 S (2 at 2.23 and 2 at 2.24 Å) [GeS₄ tetrahedron, angles 103 to 119°]. Ge2 has 4 S (1 at 2.22 and 3 at 2.23 Å) [GeS₄ tetrahedron, angles 100 to 114°]. S1 has 2 Ge at 2.23 and 2.24 Å (100° apart). S2 has 2 Ge at 2.23 Å (102° apart). S3 has 2 Ge at 2.22 and 2.23 Å (101° apart). The shortest Ge–Ge distance is 3.43 Å.", "Formation energy: −0.333 eV per atom, from Ge (space group Fd-3m) and orthorhombic S₈ (space group Fddd).", "Magnetism: no moments survive from a start with parallel spins.", "Band gap (PBEsol): 2.30 eV, indirect, from a point near k = (1, 1, 0.22) to a point near k = (0, 0.49, 0.08). The least direct gap is 2.39 eV, at a point near k = (0, 0.47, 0.15). Here k is in the reciprocal axes of the conventional cell."]}, "run_times": {"this_calculation": ["The learned potential PET-MAD, first guess at the structure, which DFT may not use (18 atoms): 12 s on 4 vCPUs (AMD EPYC).", "PBEsol single point, 2 runs (18 atoms): 14 s (20 k-points, spin-polarised) and 16 s (96 k-points) on 4 vCPUs (AMD EPYC).", "PBEsol relaxation (18 atoms, 20 k-points, 5 steps): 16 s on 4 vCPUs (AMD EPYC).", "PBEsol single point with band energies, 2 runs (18 atoms, 20 k-points): 8 s (bands at 45 k-points) and 21 s (bands at 55 k-points) on 16 vCPUs.", "PBEsol single point with band energies, 2 runs (18 atoms, 20 k-points): 15 s (bands at 20 k-points) and 18 s (bands at 32 k-points) on 4 vCPUs (AMD EPYC).", "Together these used 14 vCPU-minutes."]}}